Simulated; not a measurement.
{"formula": "HfGeS", "space_group": "P4/nmm", "property": "Seebeck coefficient against doping and temperature", "of": {"carriers": "holes"}, "method": {"name": "Boltzmann equation at a constant relaxation time, on HSE06's bands with spin–orbit coupling, as our own script fitted them to its levels and r²SCAN's", "program": "The DFT code and BoltzTraP2 26.3.1", "known_error": "In our tests on five undoped semimetals at 300 K, it had the wrong sign in two, and missed the measured coefficients by 8 to 79 μV/K, while it gave another, Fe₂VAl, a false gap of about 1 eV. In later tests with the DFT code on ScAs and WSi₂, whose bands overlap by over 1 eV, it had the right signs, and missed their small coefficients by up to 7 μV/K. Our only test on a doped crystal whose bands overlap by over 0.1 eV in r²SCAN was Cu₃SbSe₄, which is really a semiconductor, and there it missed measured coefficients by up to 370 μV/K."}, "notes": ["BoltzTraP2 interpolated the bands from 693 k-points that symmetry leaves distinct, and misses further points near the edges by about 12 meV.", "Each mass is that of one parabolic band with as many holes and the same conductivity or Seebeck coefficient. Those are of the holes alone, and count the undoped crystal's own among them.", "While one sign of carrier conducts, the coefficient depends on how the relaxation time changes with energy, and not on its length. The second set of values has scattering in proportion to the density of states, which in doped crystals missed measurements by more, nearly always falling short, and sometimes had the wrong sign. Among undoped semimetals it had the measured sign in CoSi, NbP, NbAs, TaAs and ScAs, but on r²SCAN's bands not in Fe₂VAl.", "Doping only moves the Fermi level in the static crystal's bands, which is crude at 10²¹ per cm³. Phonon drag and polarons are left out, and whether the crystal can be so doped or so heated isn't calculated."], "caution": "Some of these results are doubtful; see the notes after them.", "values": {"seebeck_coefficient_microvolt_per_K": null}, "structure": {"origin_choice": 2, "cell": {"a": 3.617, "c": 7.965}, "sites": [["Hf", "2c", 0.25, 0.25, 0.2731], ["Ge", "2a", 0.75, 0.25, 0], ["S", "2c", 0.25, 0.25, 0.6201]], "relaxed_in": "r²SCAN", "starting_structure": "a measured one from the Crystallography Open Database"}, "ground_state": {"method": "r²SCAN", "program": "dft", "energy_above_hull_meV_per_atom": 0, "magnetic_order": "none"}, "notes_on_the_results": {"notes": ["The interpolation misses further points near the edges by about 12 meV, which is more than our check allows. So the figures are only a guide, and aren't counted as this crystal's values.", "The bands are r²SCAN's, corrected by a fit to HSE06's own levels at 42 k-points. Near the edges the fit misses a point that is left out of it by about 7 meV, on average.", "The bands have an overlap of 0.41 eV, against an overlap of 0.42 eV in r²SCAN with spin–orbit coupling. A narrow gap or an overlap can change much with the method, and these results with it.", "Within 0.3 eV of their top, the valence bands have maxima at a point near k = (0.41, 0, 0.5) (4 valleys), at a point near k = (0.29, 0.12, 0) (8 valleys, 0.27 eV lower) and at a point near k = (0.36, 0.06, 0) (8 valleys, 0.29 eV lower). Here k is in the reciprocal axes of the conventional cell. Valleys with a barrier of under 15 meV between them count as one.", "If the real crystal has a gap, even HSE06 may leave it too narrow or closed, since the structure was relaxed without one, which can move the bonds that set it.", "The undoped crystal's own electrons and holes change the coefficient by 10 μV/K or more up to 10²⁰ per cm³ at 300 K, up to 10²¹ at 600 K and up to 10²¹ at 900 K, and the second set's often at heavier doping and lower temperature too. Those values hang on the overlap, and on giving electrons and holes the same relaxation time.", "The undoped values hang on the overlap, and the coefficient above all on the assumption that electrons and holes have the same relaxation time. At 300 K the two sets disagree even in its sign, so the bands alone don't settle it.", "The values without an axis are for grains of all orientations side by side. It can conduct under 5% as well along c as it does at best, so the coefficient there is of little use, and a few carriers of the other sign can set it.", "The highest power factor is sought among the dopings of 10¹⁷ to 10²¹ per cm³ that give the coefficient the carriers' own sign, and leave the Fermi level within 0.5 eV of the overlap. At 900 K it is still rising at one of those limits. At 300, 600 and 900 K its coefficient is under 100 μV/K in size, so the carriers' own conduction of heat would leave a poor thermoelectric."]}, "run_times": {"this_property": ["r²SCAN+SOC single point with band energies, 10 runs (6 atoms, 486 k-points): from 10 s (bands at 4 k-points) to 22 s (bands at 132 k-points) on 16 vCPUs (AMD EPYC), summing to 2.7 min.", "Gaussian-process model of a hybrid's correction to the bands, 3 runs: 2 s each on 4 vCPUs (Intel Xeon), summing to 6 s.", "HSE06+SOC single point with band energies, 2 runs (6 atoms, 75 k-points, light settings): 5.8 min (bands at 12 k-points) and 7.2 min (bands at 18 k-points) on 16 vCPUs (AMD EPYC).", "BoltzTraP2, band interpolation and Boltzmann transport (6 atoms, 7 bands, 693 irreducible k-points): 27 s on 4 vCPUs (Intel Xeon).", "BoltzTraP2, band interpolation and search for valleys (6 atoms, 7 bands, 693 irreducible k-points): 26 s on 4 vCPUs (Intel Xeon).", "Together these used 4.2 vCPU-hours."]}}